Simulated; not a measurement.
{"formula": "Sr2EuV2O8", "space_group": "R-3m", "property": "orbital make-up of the electronic states", "method": {"name": "r²SCAN, with Löwdin's projections of the states", "program": "our DFT code", "known_error": "In our tests on 61 crystals, our DFT code and VASP agreed within 0.05 eV on a centre and 1 point on a share nine times in ten, but another choice of orbitals often changes a share by 10 to 60% of itself, and typically moves a centre by 0.1 eV, or by 0.3 for an early metal's d and 0.7 for a metal's p."}, "notes": ["Our DFT code projects the states on free atoms' orbitals, made orthogonal by Löwdin's method, and our own script averages over energy, so counts and shares are approximate.", "A shell's centre is the mean energy of the middle 80% of its filled states, over all its element's atoms, and its marks are the means around their 10% and 90% points. Its count includes its share of the bonds, so a formally empty shell has one too.", "What a shell has below the lowest energy that is counted, as in the 2s bands of N, O and F, is left out, so its count can be short.", "Energies are from the valence-band top, and states are counted down to −12 eV. A shell may have gaps between its marks, so its centre is a mean and needn't be a level. Weight in a distant band can pull a mark far out, and the centre too.", "The shares of the highest filled and the lowest empty state are means over any states that are degenerate with them. Those within 0.3 eV can differ, since a flatter band nearby can outweigh that state.", "The rest of the states lies in shells that aren't named, such as most elements' outer s, or in no orbital, as between the atoms. Most metals' empty p shells aren't projected on, so their neighbours' counts and shares take in part of that weight.", "The empty d shell of Sr is projected on for the shares, and not for the counts.", "The d shells of Sr and Eu are wide enough to take in part of the neighbours' states, so their weight in the filled states can be too high.", "These states are calculated without spin–orbit coupling, which would split Eu 4f.", "The remaining notes are on the crystal's structure and ground state.", "r²SCAN can make the volume of a compound of divalent Eu 5% too small.", "r²SCAN puts europium's filled 4f states too high, so the real gap may be much wider than r²SCAN's.", "r²SCAN can choose the wrong magnetic order, or give one to a crystal that really has none."], "caution": "The crystal's structure or ground state is in some doubt; see the notes after the results.", "values": {"filled_shells": {"Eu 5d": {"electrons_per_atom": 0.8, "centre_eV": -5.89, "lower_mark_eV": -7.0, "upper_mark_eV": -4.5}, "Eu 4f": {"electrons_per_atom": 6.9, "centre_eV": -0.1, "lower_mark_eV": -0.2, "upper_mark_eV": 0.0}, "V 3d": {"electrons_per_atom": 3.0, "centre_eV": -6.55, "lower_mark_eV": -7.2, "upper_mark_eV": -5.6}, "O 2p": {"electrons_per_atom": 4.9, "centre_eV": -5.51, "lower_mark_eV": -6.9, "upper_mark_eV": -4.2}}, "shares_within_0.3_eV_of_the_valence_band_top_percent": {"Eu 4f": 97, "V 3d": 2, "O 2p": 1}, "shares_within_0.3_eV_of_the_conduction_band_bottom_percent": {"V 3d": 68, "O 2p": 19, "Sr 4d": 5, "Eu 4f": 3, "Eu 5d": 1, "the rest": 4}, "shares_of_the_highest_filled_state_percent": {"Eu 4f": 94, "V 3d": 3, "O 2p": 3, "the rest": 1}, "shares_of_the_lowest_empty_state_percent": {"V 3d": 70, "O 2p": 15, "Sr 4d": 8, "Eu 5d": 1, "the rest": 5}, "other_spins_edge_below_the_valence_band_top_eV": 3.85, "other_spins_edge_above_the_conduction_band_bottom_eV": 0.15, "top_and_bottom_have_opposite_spins": false}, "structure": {"cell": {"a": 5.6, "c": 20.042}, "sites": [["Sr", "6c", 0, 0, 0.2013], ["Eu", "3a", 0, 0, 0], ["V", "6c", 0, 0, 0.4052], ["O", "6c", 0, 0, 0.3206], ["O", "18h", 0.1665, 0.8335, 0.1005]], "relaxed_in": "r²SCAN", "starting_structure": "a calculated one from the Open Quantum Materials Database"}, "ground_state": {"method": "r²SCAN", "program": "our DFT code", "energy_above_hull_meV_per_atom": 16, "magnetic_order": "ferromagnetic", "kind_of_order_is_decided_in_this_method": false}, "notes_on_the_results": {"notes": ["The remaining notes are on the crystal's structure and ground state.", "The magnetic order is undecided, since the lowest states are too close to rank with confidence.", "The gap depends on the order: in r²SCAN and on the same k-points, another state, with opposed spins and no net moment, has a gap that is 0.05 eV wider."]}, "run_times": {"this_property": ["Our DFT code, r²SCAN single point with density of states, 2 runs (13 atoms, 6×6×6 k-mesh, 12×12×12 k-mesh for the density of states, spin-polarised): 43 to 76 s each on 16 vCPUs (Intel Xeon).", "Of these, the runs added for the analysis of the shells (methods run: r²SCAN) used 11 vCPU-minutes.", "Of these, the runs added for the analysis of the band edges (methods run: r²SCAN) used 20 vCPU-minutes.", "A calculation may also rest on runs that weren't added for it."]}}